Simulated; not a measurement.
{"formula": "BaAu6Sn8", "space_group": "R-3", "property": "orbital make-up of the electronic states", "method": {"name": "r²SCAN, with Löwdin's projections of the states", "program": "our DFT code", "known_error": "In our tests on 61 crystals, our DFT code and VASP agreed within 0.05 eV on a centre and 1 point on a share nine times in ten, but another choice of orbitals often changes a share by 10 to 60% of itself, and typically moves a centre by 0.1 eV, or by 0.3 for an early metal's d and 0.7 for a metal's p."}, "notes": ["Our DFT code projects the states on free atoms' orbitals, made orthogonal by Löwdin's method, and our own script averages over energy, so counts and shares are approximate.", "A shell's centre is the mean energy of the middle 80% of its filled states, over all its element's atoms, and its marks are the means around their 10% and 90% points. Its count includes its share of the bonds, so a formally empty shell has one too.", "Energies are from the Fermi level, and states are counted down to −12 eV, or −17 for Ba 5p, Sn 5s and Sn 5p. A shell may have gaps between its marks, so its centre is a mean and needn't be a level. Weight in a distant band can pull a mark far out, and the centre too.", "Densities of states are of both spins, and are converged to about 5%, except beside narrow peaks and in dips. Those at the Fermi level are averaged over about 0.1 eV, so beside a steep edge they take in its tail.", "The rest of the states lies in shells that aren't named, such as most elements' outer s, or in no orbital, as between the atoms. Most metals' empty p shells aren't projected on, so their neighbours' counts and shares take in part of that weight.", "The empty d shell of Ba is projected on for the shares, and not for the counts.", "The d shell of Ba is wide enough to take in part of the neighbours' states, so its weight at the Fermi level can be too high.", "These states are calculated without spin–orbit coupling, which would split Au 5d, Ba 5p and Sn 5p."], "structure": {"cell": {"a": 7.983, "c": 21.852}, "sites": [["Ba", "3a", 0, 0, 0], ["Au", "18f", 0.001, 0.3044, 0.2452], ["Sn", "6c", 0, 0, 0.3212], ["Sn", "18f", -0.0019, 0.3575, 0.7818]], "relaxed_in": "r²SCAN", "starting_structure": "a calculated one from the Alexandria database"}, "values": {"filled_shells": {"Ba 5p": {"electrons_per_atom": 6.0, "centre_eV": -13.69, "lower_mark_eV": -13.7, "upper_mark_eV": -13.0}, "Au 5d": {"electrons_per_atom": 9.6, "centre_eV": -4.99, "lower_mark_eV": -6.0, "upper_mark_eV": -3.8}, "Sn 5s": {"electrons_per_atom": 1.7, "centre_eV": -6.93, "lower_mark_eV": -9.5, "upper_mark_eV": -1.9}, "Sn 5p": {"electrons_per_atom": 2.6, "centre_eV": -3.07, "lower_mark_eV": -6.8, "upper_mark_eV": -0.5}}, "states_at_the_fermi_level_per_eV_per_atom": 0.44, "mean_states_per_eV_per_atom_in_ranges_from_the_fermi_level": {"−1.5 to 0 eV": 0.46, "−0.3 to 0 eV": 0.43, "0 to 0.3 eV": 0.43, "0 to 1.5 eV": 0.43}, "shares_at_the_fermi_level_percent": {"Sn 5p": 65, "Sn 5s": 9, "Au 5d": 8, "Ba 5d": 7, "the rest": 11}, "states_at_the_fermi_level_per_eV_per_atom_of_its_element": {"Ba 5d": 0.46, "Au 5d": 0.087, "Sn 5s": 0.071, "Sn 5p": 0.54}}, "ground_state": {"method": "r²SCAN", "program": "our DFT code", "energy_above_hull_meV_per_atom": 132, "magnetic_order": "none"}, "notes_on_the_results": {"notes": ["Within 1.5 eV of the Fermi level the density of states, per eV and atom and averaged over about 0.1 eV, is highest (0.60) at the lower end of that range. Within 1.5 eV of the Fermi level it is lowest (0.33) at +1.15 eV."]}, "run_times": {"this_property": ["Our DFT code, r²SCAN single point with density of states, 2 runs (15 atoms, 6×6×6 k-mesh, 10×10×10 k-mesh for the density of states): 67 s to 2.5 min each on 16 vCPUs (Intel Xeon).", "Of these, the runs added for the analysis of the shells (methods run: r²SCAN) used 39 vCPU-minutes.", "Of these, the runs added for the analysis of the Fermi level (methods run: r²SCAN) used 18 vCPU-minutes.", "A calculation may also rest on runs that weren't added for it."]}}